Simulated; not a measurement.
{"material": "Al0.75Sc0.25N with Si on 6.25% of the cation sites and compensating vacancies on 2.08% of the cation sites, as a (0001) film at -1% biaxial strain", "series": ["Al0.75Sc0.25N with 3 X on cation sites and 1 cation vacancy, in a cell of 48 formula units, as a film at -1% strain: the element X changes", "Al0.75Sc0.25N with 3 Si on cation sites and 1 cation vacancy, in a cell of 48 formula units, as a film: the strain changes"], "method": "Plane-wave PAW DFT in our DFT code, with static nuclei, in a neutral periodic cell of 48 formula units, Al32Sc12Si3N48. Structures were searched with the learned potential PET-MAD, which also proposed the steps, and relaxed on r²SCAN+rVV10's forces at the k-point (¼, ¼, ¼). Values in r²SCAN, PBEsol and LDA are each relaxed again in that functional, on its own lattice, and HSE06's are single points on the r²SCAN+rVV10 structures. Energies, gaps and charges are taken on four k-points that include Γ, after a search for lower electronic states, which also tries spin in the main method, and in the others if the gap is narrow. A gap is between the last filled and the first empty level there, a defect's included. The smooth cutoff is centred at 570 eV, or 510 eV in HSE06. The film is a bulk cell with no surfaces, whose plane is held at this strain from the same composition's stress-free wurtzite phase (positive is tensile). Its height is free. The cations are in one fixed quasi-random arrangement. Coordinations are Hoppe's effective ones, with their weighted bond lengths. The dopants' and vacancies' sites aren't searched again in the reversed state, so it can differ in energy. Uniform reversal is a climbing elastic band on which the columns of atoms along c are held in step. The atoms are otherwise free. A barrier is its top over the starting state. That top wasn't tested for a second unstable direction, so a lower way may lie beside it. The polarisation is half the charge that a reversal moves along c, by Berry phases. Those phases, and the images' and the reversed state's energies, are at (¼, ¼, ¼). The steepest slope is the field along c at which the band's own path would run downhill throughout. Nothing is relaxed in a field, so it only estimates the intrinsic coercive field. Real films switch by nuclei and moving walls, at lower fields. The free path holds no atoms, and its barrier depends on the cell's size. It was searched with PET-MAD, on which its way between the saddles rests. The other methods have only the saddle that is highest in the main one.", "known_errors": ["The checks against measurements give mean differences, for r²SCAN+rVV10 unless another method is named. Our marks were set beforehand. A value's is in brackets, and changes between compositions or stresses have to be within 50% of their size, with 80% going the right way.", "The polarisation, against the remanent one of AlScN, AlBN, AlYN, AlGdN, GaScN and ZnMgO films: 7% off on 15 values (mark 10%); the changes are 37% off; 6 of 6 go the right way. This met our marks.", "The steepest slope of a uniform reversal's energy against its polarisation, in stress-free cells, against alloy films' coercive fields: 4.0 times as large on 9 values (mark 50%). This missed our marks. In clamped AlScN it's 6 times. Films switch by nuclei and moving walls.", "That slope's relative changes, against those of coercive fields: the changes are 39% off; 12 of 14 go the right way. This met our marks.", "Barriers have no measured values. Other dopants weren't checked, nor the effects of vacancies.", "VASP's r²SCAN+rVV10 differs by 1% on 6 barriers (of 228 meV per formula unit on average).", "In undoped crystals, on 24 barriers (of 409 meV per formula unit on average), the differences from the RPA are 3% for r²SCAN+rVV10, 4% for r²SCAN, 8% for PBEsol, 4% for LDA and 2% for HSE06.", "The free path is searched twice, the second time harder, and the lower sound one is kept. ", "Our DFT code warns that the Berry phases' mesh is coarse, but 2×2×4 k-points changed 7 polarisations by 0.2% at most.", "Another quasi-random arrangement of the dopants changed 12 uniform barriers by 4% on average, and 19 meV per formula unit at most."], "starting_state": {"r²SCAN+rVV10": {"a_A": 3.18, "c_A": 5.04, "c_over_a": 1.585, "mean_u": 0.3886, "least_and_most_buckling_of_a_column_A": [0.05, 0.73], "volume_per_cation_site_A3": 22.07, "by_element": {"Al": {"coordination": 3.9, "bond_A": 1.889, "bader_charge_e": 2.5}, "Sc": {"coordination": 4.0, "bond_A": 2.066, "bader_charge_e": 1.88}, "Si": {"coordination": 3.9, "bond_A": 1.767, "bader_charge_e": 3.14}, "N": {"coordination": 3.6, "bond_A": 1.904, "bader_charge_e": -2.33}}, "mean_stress_in_the_plane_GPa": -3.7}, "gap_eV": {"r²SCAN+rVV10": 3.17, "HSE06": 4.01}}, "uniform_reversal": {"by the layered hexagonal structure": {"motion": "Each buckled layer flattens, and buckles the other way.", "barrier_meV_per_formula_unit": {"r²SCAN+rVV10": 349.7, "r²SCAN": 357.2, "PBEsol": 308.1, "LDA": 308.4, "HSE06": 348.6}, "polarisation_uC_per_cm2": {"r²SCAN+rVV10": 122.1, "r²SCAN": 122.2, "PBEsol": 121.1, "LDA": 122.5}, "steepest_slope_as_a_field_there_and_back_MV_per_cm": {"r²SCAN+rVV10": [30.5, 32.0], "r²SCAN": [30.7, 32.5], "PBEsol": [27.5, 28.6], "LDA": [28.2, 29.2]}, "reversed_state's_energy_meV_per_formula_unit": {"r²SCAN+rVV10": -1.4, "r²SCAN": -1.1, "PBEsol": -1.9, "LDA": -2.2}, "r²SCAN+rVV10": {"anions'_mean_travel_against_the_cations_A": 1.13, "effective_charge_of_an_anion_over_that_travel_e": -2.98, "images": {"charge_switched_uC_per_cm2": [0.0, 6.0, 16.2, 32.5, 56.7, 87.3, 121.8, 156.5, 187.2, 211.4, 227.6, 237.9, 244.1], "energy_meV_per_formula_unit": [0.0, 12.5, 52.2, 120.6, 215.2, 308.9, 349.3, 309.9, 219.8, 127.0, 57.1, 13.3, -1.4], "largest_force_left_eV_per_A": 0.03}}, "top": {"r²SCAN+rVV10": {"a_A": 3.18, "c_A": 4.557, "c_over_a": 1.433, "mean_u": 0.5, "least_and_most_buckling_of_a_column_A": [-0.02, 0.06], "volume_per_cation_site_A3": 19.96, "by_element": {"Al": {"coordination": 3.4, "bond_A": 1.826, "bader_charge_e": 2.52}, "Sc": {"coordination": 4.2, "bond_A": 2.022, "bader_charge_e": 1.85}, "Si": {"coordination": 3.3, "bond_A": 1.686, "bader_charge_e": 3.16}, "N": {"coordination": 3.2, "bond_A": 1.845, "bader_charge_e": -2.34}}, "mean_stress_in_the_plane_GPa": -30.7}, "gap_eV": {"r²SCAN+rVV10": 2.29, "HSE06": 3.09}}}}, "lowest_free_path_found": {"search": "PET-MAD relaxed 10 paths, towards 1 reversed state. The one that was kept, by its r²SCAN+rVV10 top, began as the route by the layered hexagonal structure, taken by single columns. It has 18 high summits in PET-MAD, of which r²SCAN+rVV10 refined 2.", "barrier_meV_per_formula_unit": {"r²SCAN+rVV10": 72.0, "r²SCAN": 68.0, "PBEsol": 70.7, "LDA": 74.3, "HSE06": 68.0}, "r²SCAN+rVV10": {"barrier_eV_per_cell": 3.46, "barrier_over_the_lowest_uniform_one": 0.21, "columns_at_the_top": {"under a fifth of the way": 6, "on their way": 2, "over four fifths of the way": 16}}, "top": {"r²SCAN+rVV10": {"a_A": 3.18, "c_A": 5.151, "c_over_a": 1.62, "mean_u": 0.5473, "least_and_most_buckling_of_a_column_A": [-0.74, 0.79], "volume_per_cation_site_A3": 22.56, "by_element": {"Al": {"coordination": 3.9, "bond_A": 1.885, "bader_charge_e": 2.5}, "Sc": {"coordination": 4.0, "bond_A": 2.068, "bader_charge_e": 1.89}, "Si": {"coordination": 3.9, "bond_A": 1.754, "bader_charge_e": 3.16}, "N": {"coordination": 3.6, "bond_A": 1.899, "bader_charge_e": -2.33}}, "mean_stress_in_the_plane_GPa": -3.1}, "gap_eV": {"r²SCAN+rVV10": 3.25, "HSE06": 4.09}}}, "changes": {"from": "Al0.75Sc0.25N with Si on 6.25% of the cation sites and compensating vacancies on 2.08% of the cation sites, as a (0001) film at 0% biaxial strain", "the barrier to uniform reversal by the layered hexagonal structure, in meV per formula unit": {"r²SCAN+rVV10": 64.4, "r²SCAN": 63.2, "PBEsol": 63.4, "LDA": 66.1, "HSE06": 63.7, "methods_agree_on_the_sign": "yes"}, "the barrier on the lowest free path found, in meV per formula unit": {"r²SCAN+rVV10": 0.8, "r²SCAN": -1.5, "PBEsol": 3.4, "LDA": 5.0, "HSE06": -0.7, "methods_agree_on_the_sign": "too close to tell"}, "the polarisation that reverses by the layered hexagonal structure, in μC/cm²": {"r²SCAN+rVV10": 5.5, "r²SCAN": 5.3, "PBEsol": 5.7, "LDA": 6.0, "methods_agree_on_the_sign": "yes"}}, "r²SCAN+rVV10_structure_at_the_top_by_the_layered_hexagonal_structure": {"cell_A": [[9.541, 0.0, 0.0], [0.0, 11.017, 0.0], [0.0, 0.0, 9.113]], "fractional_positions": {"Al": "0.9960 0.0072 0.9692; 0.1540 0.2545 0.9661; 0.9987 0.1632 0.2253; 0.1655 0.4155 0.2187; 0.9960 0.0007 0.4745; 0.1548 0.2508 0.4784; 0.9888 0.1697 0.7186; 0.1577 0.4155 0.7193; 0.9936 0.4963 0.9661; 0.1625 0.9202 0.2233; 0.9957 0.5012 0.4720; 0.1616 0.7495 0.4793; 0.9938 0.6616 0.7191; 0.1612 0.9199 0.7207; 0.3242 0.1719 0.2290; 0.5037 0.2501 0.4540; 0.3348 0.4952 0.9853; 0.5060 0.7397 0.9642; 0.5018 0.9230 0.2256; 0.5053 0.7478 0.4756; 0.5090 0.9135 0.7187; 0.8286 0.2537 0.9831; 0.6652 0.1570 0.2336; 0.6745 0.9973 0.4764; 0.8302 0.2485 0.4599; 0.6712 0.1671 0.7155; 0.8322 0.7457 0.9535; 0.8421 0.9161 0.2259; 0.6618 0.4943 0.4253; 0.8353 0.7486 0.4860; 0.6762 0.6609 0.7130; 0.8384 0.9163 0.7177", "Sc": "0.1584 0.7517 0.9631; 0.3377 0.0040 0.9738; 0.5006 0.2714 0.0181; 0.3346 0.9992 0.4731; 0.3315 0.1730 0.7239; 0.5143 0.4187 0.7194; 0.3327 0.6632 0.2181; 0.3400 0.4859 0.4465; 0.3331 0.6640 0.7185; 0.6748 0.9988 0.9702; 0.8435 0.4133 0.2263; 0.6730 0.6763 0.2263", "Si": "0.0039 0.6718 0.2208; 0.8338 0.4166 0.7120; 0.6651 0.5019 0.0119", "N": "0.0005 0.0024 0.2240; 0.1551 0.2511 0.2222; 0.9929 0.1646 0.4765; 0.1486 0.4120 0.4667; 0.9979 0.0052 0.7199; 0.1447 0.2557 0.7228; 0.9896 0.1711 0.9678; 0.1590 0.4193 0.9715; 0.0137 0.5206 0.2207; 0.1488 0.7554 0.2204; 0.9987 0.6639 0.4809; 0.1526 0.9117 0.4702; 0.9885 0.4932 0.7186; 0.1494 0.7552 0.7216; 0.9849 0.6554 0.9599; 0.1559 0.9280 0.9735; 0.3311 0.0016 0.2259; 0.4997 0.2321 0.2397; 0.3262 0.1815 0.4747; 0.5204 0.4095 0.4891; 0.3356 0.9866 0.7211; 0.5124 0.2433 0.7183; 0.3214 0.1832 0.9770; 0.5144 0.4444 0.9530; 0.3336 0.4844 0.2133; 0.4991 0.7640 0.2234; 0.3322 0.6749 0.4691; 0.5164 0.9109 0.4790; 0.3201 0.4889 0.7233; 0.5195 0.7478 0.7173; 0.3403 0.6611 0.9690; 0.5055 0.9003 0.9654; 0.6739 0.9925 0.2252; 0.8310 0.2345 0.2271; 0.6699 0.1615 0.4751; 0.8324 0.4163 0.4604; 0.6752 0.0007 0.7212; 0.8302 0.2634 0.7177; 0.6697 0.1753 0.9734; 0.8230 0.4204 0.9774; 0.6628 0.4967 0.2113; 0.8595 0.7538 0.2246; 0.6716 0.6608 0.4647; 0.8365 0.9128 0.4745; 0.6997 0.5047 0.7259; 0.8336 0.7511 0.7161; 0.6731 0.6569 0.9741; 0.8504 0.9052 0.9691"}}, "run_times": ["one route's r²SCAN+rVV10 relaxations and elastic bands in our DFT code, with starts and steps from PET-MAD (95 atoms): 577 s on 8 vCPUs (AMD EPYC 9755).", "a search for paths with PET-MAD, and its r²SCAN+rVV10 saddles in our DFT code, 2 runs (95 atoms): 3,402 to 6,581 s each on 16 vCPUs (Intel Xeon Platinum 8259CL, Intel Xeon Platinum 8375C).", "r²SCAN+rVV10 single points in our DFT code, with a search for lower electronic states and Bader charges (95 atoms): 388 s on 8 vCPUs (AMD EPYC 9755).", "the phases, bands and saddle relaxed again in r²SCAN, in our DFT code, with steps from PET-MAD (95 atoms): 362 s on 8 vCPUs (AMD EPYC 9755).", "r²SCAN single points in our DFT code, with a search for lower electronic states (95 atoms): 181 s on 8 vCPUs (AMD EPYC 9755).", "the phases, bands and saddle relaxed again in PBEsol, in our DFT code, with steps from PET-MAD (95 atoms): 408 s on 8 vCPUs (AMD EPYC 9755).", "PBEsol single points in our DFT code, with a search for lower electronic states (95 atoms): 50 s on 8 vCPUs (AMD EPYC 9755).", "the phases, bands and saddle relaxed again in LDA, in our DFT code, with steps from PET-MAD (95 atoms): 359 s on 8 vCPUs (AMD EPYC 9755).", "LDA single points in our DFT code, with a search for lower electronic states (95 atoms): 50 s on 8 vCPUs (AMD EPYC 9755).", "HSE06 single points in our DFT code, with a search for lower electronic states (95 atoms): 32 s on one H100.", "r²SCAN+rVV10 single points in our DFT code, with a search for lower electronic states and Berry phases (95 atoms): 560 s on 8 vCPUs (AMD EPYC 9755).", "r²SCAN single points in our DFT code, with a search for lower electronic states and Berry phases (95 atoms): 365 s on 8 vCPUs (AMD EPYC 9755).", "PBEsol single points in our DFT code, with a search for lower electronic states and Berry phases (95 atoms): 94 s on 8 vCPUs (AMD EPYC 9755).", "LDA single points in our DFT code, with a search for lower electronic states and Berry phases (95 atoms): 76 s on 8 vCPUs (AMD EPYC 9755)."]}